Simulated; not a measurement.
{"title": "On BaF₂(111), one Ba atom takes 1 acac in exchange for the surface's halide", "sort": "ligand exchange", "process": "A model of a step in thermal atomic layer etching. Materials and reagents are varied systematically, so this pair needn't be a known or workable etch.", "surface": "BaF₂(111). The reacting atom is one of the top Ba atoms, chosen for its low coordination. It starts with 7 F as neighbours, of which no F is terminal.", "notation": "Each energy is that of its equation's right side less the left, so it's negative where energy is released. What isn't in square brackets is a gas. acac is acetylacetonate.", "series": [{"series": "On fluorides and fluorinated surfaces, a metal atom takes 1 acac in exchange for the surface's halide", "what_changes": "the surface", "here": "BaF₂(111)"}, {"series": "On the (111) face of a fluorite difluoride, a metal atom takes 1 acac in exchange for the surface's halide", "what_changes": "the compound", "here": "BaF₂"}, {"series": "On BaF₂(111), one Ba atom takes 1 of an anionic ligand in exchange for the surface's halide", "what_changes": "the ligand", "here": "acac"}, {"series": "On BaF₂(111), one Ba atom takes one acac after another", "what_changes": "their number", "here": 1}], "method": {"slab": "The slab was cut from the crystal, at r²SCAN+rVV10's lattice, as a stoichiometric and nonpolar one whose ending the learned potential PET-MAD chose. Both its sides were relaxed in r²SCAN+rVV10 before its lowest atoms were held. For this record DFT relaxed all but the 18 held atoms of the slab's 81 (Ba₂₇F₅₄), in a periodic cell of 13.07 by 13.07 Å at 60° (1.48 nm²) that is 27.5 Å high.", "dft": "Plane-wave PAW DFT in our DFT code, with a cutoff of 570 eV (around which the plane waves fade out), the Γ point alone, Gaussian smearing of 0.02 eV and a dipole correction. Each gas is one molecule in a box, at the same cutoff. Structures were converged on r²SCAN+rVV10's own forces, to 0.03 eV/Å unless a doubt says otherwise, by our optimiser, in which a learned potential only chooses the next point. Each energy is then a single point with a search for lower electronic states, magnetic ones included. The values in HSE06-D3(BJ), rev-vdW-DF2, RPBE and ωB97M-V are such single points on r²SCAN+rVV10's structures, and not those methods' own minima or saddles. RPBE has no dispersion term, so can put a state that dispersion binds, as it does a large adsorbed molecule, far too high.", "search": "Each changed surface was searched with the potential PET-MAD-S 1.6, learned from r²SCAN without spin, with D3(BJ) added, in 144 to 480 relaxations from random starts, short hot dynamics, ligands placed anew and hops of anions. Only forms in which every ligand is whole and bonded to the reacting atom, and no other metal atom has moved by over 1.6 Å, were counted. Those counts include a deeper search, from new starts and with more moves of anions, for the surface without its Ba atom and 2 F. The vacancy was also searched without the limit on moves, which gained 0.1 eV at most. Molecules' shapes and spins were searched with the learned potential OrbMol-v2. DFT relaxed the lowest one or few of each, and its own lowest is given. A lower form may exist.", "crystal": "The bulk crystal is BaF₂ in the space group Fm-3m, relaxed in r²SCAN+rVV10, with a 6×6×6 mesh of k-points."}, "known_errors": ["This sort missed our check against the temperatures at which chlorosilanes and TiCl₄ begin to etch fluoride powders, which tests only an order. Over 17 cases, the energy of an atom's whole removal from one flat face in r²SCAN+rVV10 put 28 of 38 like pairs (74%) in the measured order, where the mark was 75% and chance gives 50%. Those cases rest on seven slabs, and no other ligand or sort of surface was tested.", "A search with twice the effort and another seed led DFT to a form of one of the changed surfaces over 0.1 eV lower in 11 of 46 repeated cases (by up to 1.33 eV). Those repeats were made without any deeper search. On halides, slabs with 1.5 to 2.1 times the atoms changed 12 cases' energies by 0.076 eV on average (2.1% of their mean size), and by at most 0.22. VASP, on the same structures and where it found the same total moments, changed 26 cases' energies by 0.035 eV on average (1.3% of their mean size), and by at most 0.18. A finer k-mesh changed 24 cases' energies by 0.007 eV on average (0.2% of their mean size), and by at most 0.08.", "With two or more ligands on the atom, one search alone can miss a far lower form. ", "Molecules and crystals passed our check of the changes between like cases, against measured or tabulated enthalpies, which include the vibrations that these energies lack. r²SCAN+rVV10's mean errors, with their shares of the enthalpies' mean size, were 0.17 eV (5%) for 19 sublimations of halides, 0.10 eV (9%) for 13 gaseous dimers and adducts, 0.31 eV (33%) for 9 gas reactions that each exchange two to four F for Cl (half of it from InF₃ alone) and 0.33 eV (35%) for 4 reactions that form gaseous acetylacetonates. In the first two groups its values mostly lie above the enthalpies. On r²SCAN+rVV10's structures the four shares were 4, 8, 50 and 52% in HSE06-D3(BJ); 11, 10, 39 and 46% in rev-vdW-DF2; 43, 42, 41 and 53% in RPBE; 4, 5, 35 and 24% in ωB97M-V.", "Energies are electronic ones, extrapolated to no smearing, with no zero-point, thermal or entropy terms and no spin–orbit coupling. They hold for this slab and coverage, and the slab's size wasn't varied for this case.", "These are differences between minima. No barrier was calculated, nor any decomposition of the ligands, and each gas is the one written molecule, though some would condense or form larger ones."], "values": [{"quantity": "energy to take up the last ligand from its acid", "definition": "[the starting surface] + Hacac → [the surface with 1 acac on its Ba atom and 1 F fewer] + HF", "eV": {"r²SCAN+rVV10": 0.26, "HSE06-D3(BJ)": 0.19, "rev-vdW-DF2": 0.39, "RPBE": 1.04, "ωB97M-V": 0.16}, "agreement": "The 4 methods with dispersion agree on the sign, and span 0.23 eV, or 88% of r²SCAN+rVV10's value. RPBE, without dispersion, has the same sign as r²SCAN+rVV10."}, {"quantity": "energy for the atom to leave with its ligands", "definition": "[the surface with 1 acac on its Ba atom and 1 F fewer] → [the surface without its Ba atom and 2 F] + BaF(acac)", "eV": {"r²SCAN+rVV10": 5.47, "HSE06-D3(BJ)": 5.36, "rev-vdW-DF2": 4.91, "RPBE": 3.12, "ωB97M-V": 5.66}, "agreement": "The 4 methods with dispersion agree on the sign, and span 0.75 eV, or 14% of r²SCAN+rVV10's value. RPBE, without dispersion, has the same sign as r²SCAN+rVV10."}, {"quantity": "energy for the atom to leave as its plain halide", "definition": "[the starting surface] → [the surface without its Ba atom and 2 F] + BaF₂", "eV": {"r²SCAN+rVV10": 5.99, "HSE06-D3(BJ)": 5.87, "rev-vdW-DF2": 5.5, "RPBE": 4.29, "ωB97M-V": 6.19}, "agreement": "The 4 methods with dispersion agree on the sign, and span 0.69 eV, or 12% of r²SCAN+rVV10's value. RPBE, without dispersion, has the same sign as r²SCAN+rVV10."}, {"quantity": "energy of the whole removal from this site", "definition": "[the starting surface] + Hacac → [the surface without its Ba atom and 2 F] + BaF(acac) + HF", "eV": {"r²SCAN+rVV10": 5.72, "HSE06-D3(BJ)": 5.56, "rev-vdW-DF2": 5.29, "RPBE": 4.16, "ωB97M-V": 5.82}, "agreement": "The 4 methods with dispersion agree on the sign, and span 0.53 eV, or 9% of r²SCAN+rVV10's value. RPBE, without dispersion, has the same sign as r²SCAN+rVV10."}, {"quantity": "energy of the whole removal from the bulk crystal", "definition": "[one Ba atom's share of the bulk crystal] + Hacac → BaF(acac) + HF", "eV": {"r²SCAN+rVV10": 3.78, "HSE06-D3(BJ)": 3.71, "rev-vdW-DF2": 3.48, "RPBE": 2.65, "ωB97M-V": 3.77}, "agreement": "The 4 methods with dispersion agree on the sign, and span 0.30 eV, or 8% of r²SCAN+rVV10's value. RPBE, without dispersion, has the same sign as r²SCAN+rVV10."}, {"quantity": "energy to take up the last ligand from another reagent", "definition": "[the starting surface] + Sn(acac)₂ → [the surface with 1 acac on its Ba atom and 1 F fewer] + SnF(acac)", "eV": {"r²SCAN+rVV10": 0.03, "HSE06-D3(BJ)": -0.04, "rev-vdW-DF2": 0.12, "RPBE": 0.47, "ωB97M-V": 0.01}, "agreement": "The 4 methods with dispersion disagree on the sign, and span 0.16 eV."}, {"quantity": "energy of the whole removal from this site by that reagent", "definition": "[the starting surface] + Sn(acac)₂ → [the surface without its Ba atom and 2 F] + BaF(acac) + SnF(acac)", "eV": {"r²SCAN+rVV10": 5.5, "HSE06-D3(BJ)": 5.33, "rev-vdW-DF2": 5.03, "RPBE": 3.59, "ωB97M-V": 5.67}, "agreement": "The 4 methods with dispersion agree on the sign, and span 0.64 eV, or 12% of r²SCAN+rVV10's value. RPBE, without dispersion, has the same sign as r²SCAN+rVV10."}], "states": {"about": "All of these are r²SCAN+rVV10's, unless a key names another method. An atom's number is its place in the cell, and a bonded neighbour is any atom within about 1.3 times the sum of the covalent radii. A slab's gap and edges are those of the whole thin slab at its k-points, surface states and underside included, so they aren't the material's own. Where a molecule has no bound empty level, its LUMO is a state of its box. The dipole is the whole cell's, and is positive where its positive end is on top. Numbers differ from state to state. Positions are those of the reacting atom, its ligands and their bonded neighbours, or of the atoms around a vacancy, with the vacuum along +z.", "each": [{"state": "the starting surface", "formula": "Ba₂₇F₅₄", "bonded_neighbours_Å": {"Ba26": "F46 2.64, F64 2.64, F66 2.64, F72 2.64, F37 2.67, F51 2.67, F59 2.68"}, "bonds_that_tie_it_to_the_surface_Å": {"Ba26": [2.64, 2.64, 2.64, 2.64, 2.67, 2.67, 2.68]}, "bader_charges_e": {"Ba26": 1.72}, "gap_eV": {"r²SCAN+rVV10": 6.94, "HSE06-D3(BJ)": 7.97}, "band_edges_from_the_vacuum_eV": {"r²SCAN+rVV10": {"highest_filled": -7.68, "lowest_empty": -0.74}, "HSE06-D3(BJ)": {"highest_filled": -8.71, "lowest_empty": -0.74}}, "dipole_e_Å": 0.0, "positions_Å": "Ba26 4.36 7.55 13.90; F37 2.18 8.80 12.99; F46 4.36 7.55 11.26; F51 6.54 8.80 12.99; F59 4.36 5.03 12.99; F64 4.36 10.06 14.69; F66 2.18 6.29 14.70; F72 6.53 6.29 14.69"}, {"state": "the surface with 1 acac on its Ba atom and 1 F fewer", "formula": "Ba₂₇C₅H₇O₂F₅₃", "other_starts_relaxed_by_dft_lie_higher_by_eV": [0.0, 0.0, 0.12], "bonded_neighbours_Å": {"Ba26": "F37 2.60, F46 2.60, F66 2.61, F64 2.63, F59 2.64, F51 2.66, O81 2.76"}, "bonds_that_tie_it_to_the_surface_Å": {"Ba26": [2.6, 2.6, 2.61, 2.63, 2.64, 2.66]}, "ligands'_bonds_to_metal_atoms_Å": ["acac: O81–Ba19 2.94, O81–Ba20 3.01, O81–Ba26 2.76, O87–Ba19 2.94, O87–Ba20 3.14, O87–Ba21 2.98"], "rise_from_its_starting_place_Å": -0.07, "bader_charges_e": {"Ba26": 1.7, "O81": -1.29, "O87": -1.25, "sum over the ligands": -0.86}, "gap_eV": {"r²SCAN+rVV10": 3.77, "HSE06-D3(BJ)": 4.66}, "band_edges_from_the_vacuum_eV": {"r²SCAN+rVV10": {"highest_filled": -5.53, "lowest_empty": -1.76}, "HSE06-D3(BJ)": {"highest_filled": -6.03, "lowest_empty": -1.37}}, "dipole_e_Å": 0.18, "positions_Å": "Ba19 6.61 3.76 13.98; Ba20 8.77 7.53 13.93; Ba21 10.83 3.80 13.96; Ba26 4.27 7.57 13.82; F37 2.16 8.80 12.93; F46 4.35 7.55 11.22; F51 6.54 8.72 13.04; F59 4.43 5.06 13.03; F64 4.36 10.05 14.71; F66 2.17 6.30 14.71; O81 6.31 6.39 15.25; C82 6.60 6.86 16.41; C83 5.58 7.79 17.03; C84 7.76 6.58 17.13; C85 8.75 5.62 16.74; C86 9.95 5.44 17.63; O87 8.68 4.93 15.70; H88 5.43 8.68 16.40; H89 5.87 8.13 18.02; H90 4.62 7.28 17.10; H91 7.90 7.08 18.07; H92 10.82 5.79 17.07; H93 10.10 4.38 17.83; H94 9.88 5.98 18.57"}, {"state": "Hacac", "formula": "C₅H₈O₂", "bonded_neighbours_Å": {"H1": "O8 1.03"}, "bader_charges_e": {"H1": 0.65, "O8": -1.2}}, {"state": "HF", "formula": "HF", "bonded_neighbours_Å": {"H1": "F2 0.92"}, "bader_charges_e": {"H1": 0.72, "F2": -0.72}}, {"state": "the surface without its Ba atom and 2 F", "formula": "Ba₂₆F₅₂", "other_starts_relaxed_by_dft_lie_higher_by_eV": [0.3, 0.53], "bonded_neighbours_Å": {"F36": "Ba22 2.51, Ba24 2.61, Ba5 2.62", "F50": "Ba20 2.52, Ba26 2.61, Ba12 2.62", "F58": "Ba25 2.57, Ba19 2.57, Ba16 2.67", "F45": "Ba16 2.54, Ba5 2.54, Ba12 2.54", "F62": "Ba24 2.49, Ba26 2.49", "Ba22": "F36 2.51, F52 2.56, F28 2.57, F65 2.59, F43 2.64, F67 2.64", "Ba20": "F50 2.52, F52 2.55, F51 2.57, F64 2.59, F69 2.64, F67 2.64", "Ba25": "F56 2.52, F61 2.56, F58 2.57, F63 2.59, F66 2.63, F43 2.64"}, "gap_eV": {"r²SCAN+rVV10": 5.94, "HSE06-D3(BJ)": 6.9}, "dipole_e_Å": 0.22, "positions_Å": "Ba20 8.79 7.68 13.81; Ba22 13.00 7.68 13.81; Ba25 15.29 3.61 13.82; F36 15.06 8.87 12.99; F45 17.43 7.53 10.93; F50 6.73 8.87 12.99; F58 17.43 4.80 13.03; F62 17.43 10.73 15.13"}, {"state": "BaF(acac)", "formula": "BaC₅H₇O₂F", "bonded_neighbours_Å": {"Ba1": "F2 2.21, O3 2.51, O9 2.51"}, "bader_charges_e": {"Ba1": 1.65, "F2": -0.82, "O3": -1.28, "O9": -1.28}, "homo_lumo_gap_eV": {"r²SCAN+rVV10": 3.74, "HSE06-D3(BJ)": 4.52}, "positions_Å": "Ba1 6.37 11.13 11.17; F2 7.22 12.59 12.59; O3 7.62 8.96 10.98; C4 8.41 8.42 10.15; C5 8.98 7.08 10.54; C6 8.78 8.97 8.91; C7 8.33 10.19 8.37; C8 8.82 10.60 7.01; O9 7.53 10.99 8.94; H10 9.68 6.68 9.80; H11 8.17 6.38 10.69; H12 9.49 7.19 11.50; H13 9.46 8.39 8.30; H14 9.52 9.89 6.58; H15 9.30 11.58 7.09; H16 7.96 10.72 6.34"}, {"state": "BaF₂", "formula": "BaF₂", "bonded_neighbours_Å": {"Ba1": "F3 2.21, F2 2.21"}, "bader_charges_e": {"Ba1": 1.63, "F3": -0.81}}, {"state": "Sn(acac)₂", "formula": "SnC₁₀H₁₄O₄", "bonded_neighbours_Å": {"Sn1": "O8 2.15, O22 2.15, O2 2.26, O16 2.26"}, "bader_charges_e": {"Sn1": 1.45, "O22": -1.25}}, {"state": "SnF(acac)", "formula": "SnC₅H₇O₂F", "bonded_neighbours_Å": {"Sn1": "F2 1.96, O9 2.13, O3 2.13"}, "bader_charges_e": {"Sn1": 1.44, "F2": -0.76, "O9": -1.25}}]}, "run_times": ["r²SCAN+rVV10 relaxation in our DFT code, with the learned potential PET-MAD choosing the steps, 11 runs (78 to 94 atoms): 27 to 207 s each on 16 vCPUs (AMD EPYC, Intel Xeon).", "r²SCAN+rVV10 single point in our DFT code, with a search for lower electronic states, 11 runs (78 to 94 atoms): 38 to 170 s each on 16 vCPUs (AMD EPYC, AMD EPYC 9755, Intel Xeon).", "search for low forms with the learned potential PET-MAD and D3(BJ), 5 runs (78 to 94 atoms): 840 to 1,557 s each on 16 vCPUs (AMD EPYC, Intel Xeon).", "search for low forms with the learned potential PET-MAD and D3(BJ) (81 atoms): 1,353 s on 32 vCPUs (AMD EPYC).", "rev-vdW-DF2 single point in our DFT code, with a search for lower electronic states, 4 runs (78 to 94 atoms): 28 to 52 s each on 16 vCPUs (AMD EPYC).", "RPBE single point in our DFT code, with a search for lower electronic states, 4 runs (78 to 94 atoms): 19 to 102 s each on 16 vCPUs (AMD EPYC, Intel Xeon).", "HSE06-D3(BJ) single point in our DFT code, with a search for lower electronic states, 2 runs (78 to 81 atoms): 11 to 14 s each on one H200.", "ωB97M-V single point in our DFT code, with a search for lower electronic states, 3 runs (78 to 81 atoms): 24 to 29 s each on one H200.", "HSE06-D3(BJ) single point in our DFT code, with a search for lower electronic states (94 atoms): 972 s on 16 vCPUs (Intel Xeon).", "ωB97M-V single point in our DFT code, with a search for lower electronic states (94 atoms): 995 s on 16 vCPUs (AMD EPYC).", "search for a molecule's low forms with the learned potential OrbMol-v2, 6 runs (2 to 29 atoms): 9 to 932 s each on 8 vCPUs (AMD EPYC).", "r²SCAN+rVV10 relaxation of a molecule in our DFT code, with the learned potential OrbMol-v2 choosing the steps, 6 runs (2 to 29 atoms): 12 to 823 s each on 16 vCPUs (AMD EPYC, Intel Xeon).", "r²SCAN+rVV10 single point of a molecule in our DFT code, with a search for lower electronic states, 4 runs (2 to 16 atoms): 32 to 53 s each on 8 vCPUs (AMD EPYC).", "rev-vdW-DF2 single point of a molecule in our DFT code, with a search for lower electronic states, 4 runs (2 to 16 atoms): 18 to 34 s each on 8 vCPUs (AMD EPYC).", "RPBE single point of a molecule in our DFT code, with a search for lower electronic states, 4 runs (2 to 16 atoms): 9 to 20 s each on 8 vCPUs (AMD EPYC).", "HSE06-D3(BJ) single point of a molecule in our DFT code, with a search for lower electronic states, 3 runs (15 to 29 atoms): 13 to 19 s each on one H200.", "ωB97M-V single point of a molecule in our DFT code, with a search for lower electronic states, 3 runs (15 to 29 atoms): 21 to 29 s each on one H200.", "HSE06-D3(BJ) single point of a molecule in our DFT code, with a search for lower electronic states, 2 runs (2 to 3 atoms): 19 to 23 s each on 8 vCPUs (AMD EPYC).", "ωB97M-V single point of a molecule in our DFT code, with a search for lower electronic states, 2 runs (2 to 3 atoms): 58 to 66 s each on 8 vCPUs (AMD EPYC).", "HSE06-D3(BJ) single point in our DFT code, with a search for lower electronic states (78 atoms): 15 s on one H100.", "r²SCAN+rVV10 single point of a molecule in our DFT code, with a search for lower electronic states, 2 runs (16 to 29 atoms): 47 to 92 s each on 16 vCPUs (AMD EPYC, Intel Xeon).", "rev-vdW-DF2 single point of a molecule in our DFT code, with a search for lower electronic states, 2 runs (16 to 29 atoms): 32 to 80 s each on 16 vCPUs (AMD EPYC, Intel Xeon).", "RPBE single point of a molecule in our DFT code, with a search for lower electronic states, 2 runs (16 to 29 atoms): 17 to 48 s each on 16 vCPUs (AMD EPYC, Intel Xeon).", "HSE06-D3(BJ) single point of a molecule in our DFT code, with a search for lower electronic states (16 atoms): 75 s on 16 vCPUs (Intel Xeon).", "ωB97M-V single point of a molecule in our DFT code, with a search for lower electronic states (16 atoms): 275 s on 16 vCPUs (Intel Xeon).", "r²SCAN+rVV10 single point of the bulk crystal in our DFT code, with a search for lower electronic states (3 atoms): 4 s on 16 vCPUs (AMD EPYC).", "rev-vdW-DF2 single point of the bulk crystal in our DFT code, with a search for lower electronic states (3 atoms): 3 s on 16 vCPUs (AMD EPYC).", "RPBE single point of the bulk crystal in our DFT code, with a search for lower electronic states (3 atoms): 4 s on 16 vCPUs (AMD EPYC).", "HSE06-D3(BJ) single point of the bulk crystal in our DFT code, with a search for lower electronic states (3 atoms): 32 s on 16 vCPUs (AMD EPYC).", "ωB97M-V single point of the bulk crystal in our DFT code, with a search for lower electronic states (3 atoms): 19 s on one H200."]}